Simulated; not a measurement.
{"formula": "ZrPd14Ag", "space_group": "P4/mmm", "property": "orbital make-up of the electronic states", "method": {"name": "r²SCAN, with Löwdin's projections of the states", "program": "our DFT code", "known_error": "In our tests on 61 crystals, our DFT code and VASP agreed within 0.05 eV on a centre and 1 point on a share nine times in ten, but another choice of orbitals often changes a share by 10 to 60% of itself, and typically moves a centre by 0.1 eV, or by 0.3 for an early metal's d and 0.7 for a metal's p."}, "notes": ["Our DFT code projects the states on free atoms' orbitals, made orthogonal by Löwdin's method, and our own script averages over energy, so counts and shares are approximate.", "A shell's centre is the mean energy of the middle 80% of its filled states, over all its element's atoms, and its marks are the means around their 10% and 90% points. Its count includes its share of the bonds, so a formally empty shell has one too.", "Energies are from the Fermi level, and states are counted down to −12 eV, or −17 for Zr 4d. A shell may have gaps between its marks, so its centre is a mean and needn't be a level. Weight in a distant band can pull a mark far out, and the centre too.", "Densities of states are of both spins, and are converged to about 5%, except beside narrow peaks and in dips. Those at the Fermi level are averaged over about 0.1 eV, so beside a steep edge they take in its tail.", "The rest of the states lies in shells that aren't named, such as most elements' outer s, or in no orbital, as between the atoms. Most metals' empty p shells aren't projected on, so their neighbours' counts and shares take in part of that weight."], "structure": {"cell": {"a": 5.59, "c": 7.855}, "sites": [["Zr", "1a", 0, 0, 0], ["Pd", "1b", 0, 0, 0.5], ["Pd", "1d", 0.5, 0.5, 0.5], ["Pd", "2e", 0, 0.5, 0.5], ["Pd", "2f", 0, 0.5, 0], ["Pd", "8r", 0.248, 0.248, 0.2506], ["Ag", "1c", 0.5, 0.5, 0]], "relaxed_in": "r²SCAN", "starting_structure": "a calculated one from the Alexandria database"}, "values": {"filled_shells": {"Zr 4d": {"electrons_per_atom": 2.7, "centre_eV": -3.2, "lower_mark_eV": -4.9, "upper_mark_eV": -0.9}, "Pd 4d": {"electrons_per_atom": 9.3, "centre_eV": -2.49, "lower_mark_eV": -4.5, "upper_mark_eV": -0.5}, "Ag 4d": {"electrons_per_atom": 9.8, "centre_eV": -4.29, "lower_mark_eV": -5.3, "upper_mark_eV": -2.0}}, "states_at_the_fermi_level_per_eV_per_atom": 1.02, "mean_states_per_eV_per_atom_in_ranges_from_the_fermi_level": {"−1.5 to 0 eV": 1.71, "−0.3 to 0 eV": 1.56, "0 to 0.3 eV": 0.63, "0 to 1.5 eV": 0.4}, "shares_at_the_fermi_level_percent": {"Pd 4d": 91, "Zr 4d": 1, "the rest": 8}, "states_at_the_fermi_level_per_eV_per_atom_of_its_element": {"Zr 4d": 0.14, "Pd 4d": 1.06, "Ag 4d": 0.067}}, "ground_state": {"method": "r²SCAN", "program": "our DFT code", "energy_above_hull_meV_per_atom": 20, "magnetic_order": "none"}, "notes_on_the_results": {"notes": ["Within 1.5 eV of the Fermi level the density of states, per eV and atom and averaged over about 0.1 eV, is highest (2.04) at −1.40 eV. Within 1.5 eV of the Fermi level it is lowest (0.21) at the upper end of that range."]}, "run_times": {"this_property": ["Our DFT code, r²SCAN single point with density of states (16 atoms, 245 k-points, 1,296-point k-mesh for the density of states): 19 s on 16 vCPUs (AMD EPYC)."]}}